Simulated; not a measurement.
{"formula": "CsPuTaO6", "space_group": "Imma", "property": "magnetic ordering temperature, exchange couplings and magnons", "method": {"name": "r²SCAN+U (U = 1 eV on Pu) fit to collinear orders' energies, with a classical Monte Carlo", "program": "The DFT code and UppASD 6.0.2", "known_error": "Our tests had too few crystals with such spins to give its error."}, "notes": ["The couplings are from the energies of collinear orders, with the relaxed crystal held. 14 runs were made, in cells of up to 36 atoms. The k-meshes have 18 to 27 points.", "The Curie–Weiss temperature is much rougher than an ordering temperature, and can have the wrong sign where couplings compete.", "With the same couplings, quantum spins S would have mean-field and Curie–Weiss temperatures (S + 1)/S times as large as these classical ones.", "With a U the couplings and magnons may still be too strong. Classical spins order too low, which can hide that in the temperature.", "The remaining notes are on the crystal's structure and ground state.", "With spin–orbit coupling a gap in r²SCAN+U is usually too narrow, so it needn't be nearer the real one than the gap without.", "r²SCAN+U can choose the wrong magnetic order, or give one to a crystal that really has none."], "caution": "The crystal's structure or ground state is in some doubt; see the notes after the results.", "values": {"neel_temperature_K": null}, "structure": {"cell": {"a": 7.417, "b": 7.751, "c": 10.727}, "sites": [["Cs", "4e", 0, 0.25, 0.6184], ["Pu", "4a", 0, 0, 0], ["Ta", "4c", 0.25, 0.25, 0.25], ["O", "4e", 0, 0.25, 0.3069], ["O", "4e", 0, 0.25, 0.9254], ["O", "16j", 0.1937, 0.066, 0.1263]], "relaxed_in": "r²SCAN+U (U = 1 eV on Pu)", "starting_structure": "a calculated one from the Alexandria database"}, "ground_state": {"method": "r²SCAN+U", "program": "dft", "energy_above_hull_meV_per_atom": 74, "magnetic_order": "antiferromagnetic"}, "notes_on_the_results": {"notes": ["Because of the f moments of Pu, none of the figures below is given as a value.", "They are fitted to E = −Σ J e·e over pairs of unit vectors, so a positive J favours parallel spins. There are 6 couplings, out to 7.8 Å, which take in those of longer bonds. Of the couplings, 1 is too small to tell from none, and taken as none. The fit misses the energies by 0.02 meV per spin, where those energies span 3.9 meV per spin. The spins are Pu 2.0 μB, by the orders' net moments. Spin–orbit coupling is left out, and the functional describes the f moments of Pu badly, so what follows may be far from the truth.", "The chief couplings in meV, each with the first atom's number of such neighbours and how their spins lie: Pu–Pu −0.90 (2 at 3.88 Å, opposed), +0.09 (4 at 6.52 Å, parallel), −0.58 (4 at 7.59 Å, opposed), +0.06 (4 at 7.59 Å, opposed), +0.21 (2 at 7.75 Å, parallel).", "All of one atom's couplings add up to: Pu +4.65 meV. In such a sum each counts as positive where it favours this order. In the model, parallel spins lie 3.9 meV per spin above this order, with the structure held.", "In the model this order is stable against every small turn, so no spiral, canting or other order lies lower.", "In a classical Monte Carlo (UppASD) it orders at 14 K, against 18 K in mean field. The Curie–Weiss temperature is −12 K for these classical spins.", "Magnons, by UppASD's linear spin-wave theory without anisotropy: their band is 5.4 meV wide, and long waves travel at 2.7 km/s in the fastest direction and 1.7 in the slowest.", "The remaining notes are on the crystal's structure and ground state.", "The ground state's moments on plutonium are the spins alone, without the orbital moments that spin–orbit coupling brings. The real moments on plutonium, and their order, may be quite different, or they may vanish.", "The ground state's band edges weren't searched for again with spin–orbit coupling, so its gap with that may be too wide."]}, "run_times": {"this_property": ["r²SCAN+U single point, 12 runs (36 atoms, spin-polarised): from 26 s (3×3×3 k-mesh) to 81 s (18 k-points) on 16 vCPUs (Intel Xeon), summing to 11 min.", "r²SCAN+U single point, 2 runs (18 atoms, 3×3×3 k-mesh, spin-polarised): 53 to 69 s each on 4 vCPUs (Intel Xeon).", "UppASD, classical Heisenberg Monte Carlo temperature scan with the model's ground state and spin waves (4 spins and 32 couplings per cell, supercells of some thousands of spins): 14 s on 16 vCPUs (Intel Xeon).", "Together these used 3.1 vCPU-hours."]}}